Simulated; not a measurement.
{"formula": "Sc4MgPtCu2", "space_group": "R-3m", "property": "Bader charges", "method": {"name": "r²SCAN, with Bader's analysis of the density", "program": "our DFT code", "known_error": "In our tests on over 100 crystals, our DFT code's and VASP's mean charges of an element differed by 0.01 e in the median, and by about 0.3 e at most, in perchlorates, where our DFT code's match a calculation with all the electrons."}, "notes": ["Sites are numbered by element in the order of the structure's list, and are given only where an element's atoms differ by 0.05 e or more.", "A Bader charge is not an oxidation state: in a salt it's usually smaller, and in an alloy it also counts how the atoms share the space.", "Our own script averages the atoms' charges, and gives any maximum of the density on a bond between two like atoms of a non-metal or metalloid to those atoms.", "Electrons between the atoms, as in an electride, count as an atom's unless the density has a maximum there.", "The values leave out spin–orbit coupling."], "structure": {"cell": {"a": 4.694, "c": 23.297}, "sites": [["Sc", "6c", 0, 0, 0.1309], ["Sc", "6c", 0, 0, 0.3835], ["Mg", "3a", 0, 0, 0], ["Pt", "3b", 0, 0, 0.5], ["Cu", "6c", 0, 0, 0.2621]], "relaxed_in": "r²SCAN", "starting_structure": "a calculated one from the Alexandria database"}, "values": {"mean_charges_e": {"Sc": 1.44, "Mg": 1.12, "Pt": -2.52, "Cu": -2.18}, "charges_of_unlike_sites_e": {"Sc1": 1.49, "Sc2": 1.39}, "mean_basin_volumes_Å3": {"Sc": 12.3, "Mg": 9.0, "Pt": 31.5, "Cu": 29.2}}, "ground_state": {"method": "r²SCAN", "program": "our DFT code", "energy_above_hull_meV_per_atom": 54, "magnetic_order": "none"}, "run_times": {"this_property": ["Our DFT code, r²SCAN single point with Bader charges (8 atoms, 784 k-points): 29 s on 4 vCPUs (Intel Xeon)."]}}